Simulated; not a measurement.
{"material": "amorphous SiO₂/largely crystalline HfO₂ with an oxide layer of 50% V and 50% Zr", "family": "dipole layers between amorphous silica and largely crystalline hafnia", "design": {"dopant": "V", "codopant": "Zr", "share": 50}, "added_cations_1e14_per_cm2": {"V": 3.63, "Zr": 3.63}, "method": "Learned potentials made this structure. NEP89 quenched the two films, and PET-MAD relaxed them, and then, with every mass set to 25 u, melted the middle of the stack at 5000 K, held it at 3200 K for 4.5 ps, cooled it to 1400 K in 9 ps and then to 100 K, and relaxed it. r²SCAN at 500 eV (PAW, Γ point, dipole correction) then relaxed it for up to 12 steps, towards 0.12 eV/Å. Atoms tagged 0 stayed where the potentials put them, and those tagged 2 moved as one body. The undoped stacks' and crystalline oxides' values were calculated beforehand in the DFT code, with the same PAW files. A threshold shift is the vacuum step of a blank, which is the same stack with a layer of HfO₂, less this stack's.", "check_against_measurements": "This method missed its check: for six elements, differences between mean shifts were 0.32 V off, where 0.25 was allowed and predicting no change gives 0.44. That supports a large change's direction, and not its size. The other quantities are unchecked. No measured shift was compared for V. No measured shift was compared for Zr.", "limits": "There is no silicon channel, gate metal or fixed charge, and the layer was put at the interface by hand. The potentials have no explicit long-range electrostatics. PET-MAD's energies favour large dipoles more than r²SCAN's do, so it probably exaggerates differences between layers. The slab's free faces can set its gap. The melt's height is fixed by an assumed volume for each oxide, which the added thickness mostly repeats.", "note": "This is one small glass. Its step scatters from glass to glass by 0.6 to 1.2 V, depending on the layer, so only the mean of many is a prediction. A state's shares are as the DFT code divides it among the atoms, and another division would give other shares.", "zero_of_the_shifts": "The blank only adds HfO₂ to HfO₂, which should shift nothing, yet its vacuum step lies 0.26 ± 0.05 V from that of the stack with no layer, for an unknown cause. So the zero of these shifts is unsure by about that much, and those from the blank were mostly more negative than the measured ones. This layer's mean shift is negative from the blank and positive from the stack with no layer, so the calculation doesn't show which way it moves a threshold.", "threshold_shift_of_all_cells_V": {"mean": -0.211, "standard_error": 0.069, "cells": 127, "mean_from_the_stack_with_no_layer": 0.052}, "r2SCAN": {"vacuum_step_hafnia_less_silica_eV": -1.127, "slab_gap_eV": 2.099, "highest_filled_state_shares": {"Si": 0.0, "O": 0.95, "Hf": 0.05, "Zr": 0.0, "V": 0.0}, "lowest_empty_state_shares": {"Si": 0.0, "O": 0.26, "Hf": 0.02, "Zr": 0.02, "V": 0.71}, "threshold_shift_V": 0.166, "largest_force_left_eV_per_angstrom": 0.09, "dopants": {"V": {"effective_coordination_number": 3.93, "oxygen_bond_angstrom": 1.723, "share_of_its_oxygens_on_Si": 0.25, "share_of_its_oxygens_on_Hf": 0.38}, "Zr": {"effective_coordination_number": 5.19, "oxygen_bond_angstrom": 2.053, "share_of_its_oxygens_on_Si": 0.28, "share_of_its_oxygens_on_Hf": 0.44}}, "Si_O_Si_bridges": 42, "oxygens_on_one_Si": 12, "O_O_bonds": 0}, "structure_from_the_learned_potentials": {"cell_angstrom": [10.5, 10.5, 30.0], "elements": "Si O Si O O Si Si O Si O O O O Si O Si O O O O Si O Si O O Si Si Si O O O O Si O O Si O O O Si O O O Si O Si O O O O O O O Si Si O O O O O O O Si Si Si O Si O O Si O O Hf Hf Hf Hf Hf O O O Hf Hf O Hf Hf O O O O O O Hf O O O O O O Hf Hf O Hf O O O O O O Hf O O O Hf O Hf O Hf Hf O O O O O Hf O Hf O O O O O Hf Hf O Hf Hf O O O O O O O O O O O O O O O Zr Zr O Zr Zr O O O O O O V V O O O V V O", "tags": "11110010100100000000010111100001010100101010001010110011000111111111001122212222211122112112121211111212111212122212112122121212122112212111212211111111111111111111111111", "positions_angstrom": [[6.775, 4.748, 9.193], [1.55, 0.277, 14.296], [0.796, 1.373, 13.27], [0.48, 0.645, 16.661], [0.617, 8.298, 5.961], [5.634, 7.336, 8.641], [4.452, 4.121, 11.055], [6.863, 6.361, 9.091], [6.408, 0.851, 14.685], [8.092, 10.269, 8.037], [0.619, 5.64, 6.096], [4.758, 7.813, 9.905], [3.835, 1.949, 5.47], [0.667, 4.243, 6.927], [4.625, 6.351, 7.815], [8.202, 0.136, 6.443], [4.425, 3.103, 7.712], [7.179, 9.641, 5.631], [0.771, 4.534, 8.525], [8.822, 2.155, 8.671], [4.677, 1.736, 8.55], [5.238, 4.428, 9.648], [8.435, 2.931, 7.304], [2.425, 9.009, 9.875], [2.951, 3.479, 10.804], [0.499, 7.332, 14.029], [2.56, 1.866, 10.73], [1.352, 7.004, 6.557], [7.817, 1.752, 6.32], [5.42, 7.312, 5.469], [9.778, 3.491, 6.604], [10.341, 9.145, 10.394], [3.579, 0.453, 6.114], [8.205, 2.683, 12.429], [2.006, 3.444, 6.494], [3.235, 7.746, 10.492], [9.753, 10.49, 5.962], [1.272, 7.04, 8.19], [3.296, 7.98, 12.072], [5.799, 8.831, 6.035], [1.166, 5.003, 16.273], [2.869, 7.014, 6.008], [2.039, 1.638, 12.258], [7.788, 0.97, 9.086], [6.238, 1.427, 8.874], [0.658, 9.84, 6.458], [7.689, 4.234, 10.422], [2.009, 0.063, 5.904], [10.368, 6.442, 10.336], [0.725, 9.852, 8.068], [8.009, 0.652, 10.7], [7.386, 0.481, 13.416], [3.978, 0.544, 7.692], [3.627, 3.347, 6.316], [10.043, 7.778, 11.248], [1.41, 0.97, 9.952], [5.976, 8.555, 7.628], [4.214, 4.76, 5.717], [7.401, 4.099, 7.827], [0.514, 7.91, 12.526], [8.539, 7.587, 11.906], [3.97, 1.46, 10.006], [7.159, 3.767, 11.879], [1.094, 5.966, 9.363], [8.384, 1.078, 12.245], [10.239, 5.876, 13.968], [1.098, 9.882, 9.619], [5.631, 3.213, 11.809], [4.566, 9.791, 5.553], [4.319, 6.324, 6.213], [9.95, 0.734, 12.581], [2.48, 6.292, 10.176], [6.961, 4.343, 22.999], [9.548, 2.59, 24.098], [4.298, 9.592, 24.09], [2.714, 4.214, 19.052], [9.55, 9.59, 24.095], [8.402, 0.843, 24.523], [5.552, 6.091, 22.514], [2.83, 6.092, 22.71], [1.714, 4.343, 23.002], [8.288, 4.214, 19.183], [6.874, 7.702, 17.029], [0.126, 2.517, 20.312], [9.548, 6.089, 24.097], [5.592, 4.346, 24.474], [9.33, 6.002, 18.896], [1.823, 2.425, 18.861], [0.342, 7.845, 24.464], [1.533, 0.759, 20.848], [4.367, 1.196, 19.883], [1.715, 7.843, 22.994], [5.999, 10.193, 18.196], [8.4, 4.343, 24.526], [1.458, 7.779, 17.102], [0.341, 4.338, 24.471], [9.68, 2.984, 18.614], [9.489, 0.835, 20.402], [2.371, 7.945, 18.976], [2.639, 0.605, 19.17], [3.638, 4.588, 17.254], [6.964, 7.838, 22.995], [10.246, 8.333, 15.073], [2.827, 2.595, 22.714], [6.669, 0.859, 20.931], [5.613, 10.051, 15.22], [5.459, 2.148, 14.486], [0.303, 2.585, 22.516], [5.666, 2.705, 20.473], [8.082, 6.089, 22.704], [6.592, 8.178, 20.313], [5.549, 2.601, 22.514], [6.965, 0.843, 22.996], [2.827, 9.594, 22.702], [10.323, 9.6, 20.494], [5.591, 0.844, 24.462], [5.208, 8.668, 16.623], [5.51, 9.848, 20.354], [8.401, 7.836, 24.523], [1.508, 4.284, 20.816], [8.077, 2.594, 22.709], [3.151, 7.846, 24.521], [7.685, 6.851, 14.788], [4.298, 2.594, 24.1], [1.412, 7.814, 20.828], [1.712, 0.842, 22.996], [9.538, 4.288, 20.781], [3.151, 0.841, 24.521], [1.758, 6.006, 19.002], [0.3, 9.594, 22.51], [5.592, 7.843, 24.467], [7.929, 7.521, 18.965], [3.963, 6.725, 13.395], [3.151, 4.346, 24.531], [4.3, 6.093, 24.1], [0.164, 6.019, 20.45], [5.55, 9.588, 22.507], [3.633, 9.302, 19.787], [4.442, 7.418, 15.302], [6.98, 4.173, 20.791], [0.307, 6.088, 22.517], [7.029, 5.627, 18.165], [0.341, 0.838, 24.47], [8.074, 9.59, 22.713], [5.935, 7.379, 12.919], [4.277, 4.022, 20.091], [2.59, 2.354, 15.786], [3.942, 7.469, 17.79], [6.009, 4.838, 15.811], [0.331, 2.683, 14.105], [3.547, 5.01, 14.635], [4.343, 3.476, 15.572], [2.804, 6.276, 16.295], [8.601, 4.801, 16.238], [0.01, 9.128, 16.875], [10.32, 4.331, 15.161], [6.937, 2.491, 18.725], [9.044, 8.975, 18.157], [1.097, 9.608, 18.844], [4.957, 2.022, 17.142], [7.313, 5.066, 12.858], [7.318, 1.242, 16.094], [7.457, 6.785, 13.114], [7.212, 5.798, 16.381], [3.03, 10.406, 17.003], [9.312, 7.847, 20.561], [4.299, 5.382, 12.007], [2.004, 0.795, 15.911], [6.378, 1.324, 17.565], [2.056, 7.087, 14.428]]}, "structure_after_r2SCAN": {"cell_angstrom": [10.5, 10.5, 30.0], "elements": "Si O Si O O Si Si O Si O O O O Si O Si O O O O Si O Si O O Si Si Si O O O O Si O O Si O O O Si O O O Si O Si O O O O O O O Si Si O O O O O O O Si Si Si O Si O O Si O O Hf Hf Hf Hf Hf O O O Hf Hf O Hf Hf O O O O O O Hf O O O O O O Hf Hf O Hf O O O O O O Hf O O O Hf O Hf O Hf Hf O O O O O Hf O Hf O O O O O Hf Hf O Hf Hf O O O O O O O O O O O O O O O Zr Zr O Zr Zr O O O O O O V V O O O V V O", "tags": "11110010100100000000010111100001010100101010001010110011000111111111001122212222211122112112121211111212111212122212112122121212122112212111212211111111111111111111111111", "positions_angstrom": [[6.805, 4.745, 9.195], [1.759, 0.082, 14.274], [1.003, 1.187, 13.265], [0.888, 0.498, 16.695], [0.617, 8.298, 5.961], [5.634, 7.336, 8.641], [4.528, 4.067, 11.046], [6.863, 6.361, 9.091], [6.731, 0.641, 14.63], [8.092, 10.269, 8.037], [0.619, 5.64, 6.096], [4.795, 7.835, 9.904], [3.835, 1.949, 5.47], [0.667, 4.243, 6.927], [4.625, 6.351, 7.815], [8.202, 0.136, 6.443], [4.425, 3.103, 7.712], [7.179, 9.641, 5.631], [0.771, 4.534, 8.525], [8.822, 2.155, 8.671], [4.677, 1.736, 8.55], [5.282, 4.361, 9.628], [8.435, 2.931, 7.304], [2.472, 9.007, 9.889], [3.012, 3.432, 10.839], [0.796, 7.168, 14.003], [2.635, 1.814, 10.741], [1.352, 7.004, 6.557], [7.817, 1.752, 6.32], [5.42, 7.312, 5.469], [9.778, 3.491, 6.604], [10.426, 9.109, 10.433], [3.579, 0.453, 6.114], [8.314, 2.578, 12.365], [2.006, 3.444, 6.494], [3.286, 7.746, 10.51], [9.753, 10.49, 5.962], [1.272, 7.04, 8.19], [3.446, 7.967, 12.085], [5.799, 8.831, 6.035], [1.561, 4.839, 16.203], [2.869, 7.014, 6.008], [2.252, 1.477, 12.273], [7.788, 0.97, 9.086], [6.238, 1.427, 8.874], [0.658, 9.84, 6.458], [7.738, 4.204, 10.399], [2.009, 0.063, 5.904], [10.434, 6.404, 10.356], [0.725, 9.852, 8.068], [8.104, 0.587, 10.657], [7.672, 0.286, 13.347], [3.978, 0.544, 7.692], [3.627, 3.347, 6.316], [10.2, 7.734, 11.288], [1.457, 0.964, 9.955], [5.976, 8.555, 7.628], [4.214, 4.76, 5.717], [7.401, 4.099, 7.827], [0.737, 7.813, 12.522], [8.729, 7.537, 11.997], [4.03, 1.425, 10.014], [7.263, 3.68, 11.854], [1.14, 5.956, 9.356], [8.574, 0.985, 12.177], [10.541, 5.716, 13.922], [1.142, 9.872, 9.614], [5.712, 3.178, 11.818], [4.566, 9.791, 5.553], [4.319, 6.324, 6.213], [10.152, 0.662, 12.496], [2.527, 6.3, 10.164], [7.563, 4.066, 22.948], [10.15, 2.313, 24.047], [4.9, 9.315, 24.04], [3.267, 3.964, 19.029], [10.152, 9.312, 24.044], [9.004, 0.566, 24.472], [6.154, 5.814, 22.464], [3.432, 5.815, 22.659], [2.316, 4.066, 22.951], [8.849, 3.93, 19.121], [7.333, 7.436, 17.042], [0.693, 2.231, 20.265], [10.15, 5.812, 24.046], [6.194, 4.068, 24.423], [9.871, 5.716, 18.836], [2.38, 2.178, 18.804], [0.944, 7.568, 24.413], [2.128, 0.501, 20.795], [4.937, 0.934, 19.819], [2.317, 7.566, 22.943], [6.46, 9.948, 18.109], [9.002, 4.066, 24.475], [1.924, 7.575, 17.079], [0.943, 4.061, 24.421], [10.201, 2.647, 18.583], [10.069, 0.557, 20.432], [2.882, 7.707, 18.934], [3.202, 0.362, 19.098], [4.04, 4.365, 17.176], [7.566, 7.561, 22.945], [10.597, 8.147, 15.1], [3.429, 2.318, 22.663], [7.241, 0.584, 20.868], [6.005, 9.822, 15.2], [5.774, 1.924, 14.412], [0.905, 2.308, 22.465], [6.238, 2.434, 20.423], [8.684, 5.812, 22.653], [7.17, 7.944, 20.273], [6.151, 2.324, 22.464], [7.567, 0.566, 22.945], [3.429, 9.316, 22.652], [10.888, 9.323, 20.479], [6.193, 0.567, 24.412], [5.679, 8.415, 16.592], [6.057, 9.593, 20.315], [9.003, 7.558, 24.472], [2.09, 4.024, 20.773], [8.679, 2.317, 22.658], [3.753, 7.569, 24.47], [7.966, 6.63, 14.805], [4.9, 2.317, 24.049], [1.981, 7.556, 20.79], [2.314, 0.565, 22.945], [10.118, 4.009, 20.711], [3.753, 0.564, 24.471], [2.288, 5.756, 18.942], [0.902, 9.317, 22.459], [6.194, 7.566, 24.416], [8.473, 7.237, 18.945], [4.196, 6.685, 13.35], [3.753, 4.069, 24.48], [4.902, 5.816, 24.049], [0.712, 5.744, 20.399], [6.152, 9.311, 22.456], [4.178, 9.056, 19.709], [4.767, 7.274, 15.265], [7.572, 3.877, 20.734], [0.909, 5.811, 22.466], [7.507, 5.37, 18.19], [0.943, 0.561, 24.419], [8.676, 9.313, 22.663], [6.175, 7.314, 12.94], [4.867, 3.757, 19.998], [2.942, 2.201, 15.675], [4.428, 7.221, 17.742], [6.416, 4.59, 15.851], [0.572, 2.478, 14.128], [3.99, 4.869, 14.574], [4.723, 3.299, 15.494], [3.214, 6.068, 16.26], [9.02, 4.581, 16.244], [0.488, 8.946, 16.87], [10.686, 4.177, 15.127], [7.426, 2.245, 18.617], [9.538, 8.718, 18.143], [1.621, 9.379, 18.81], [5.348, 1.796, 17.086], [7.473, 4.963, 12.84], [7.68, 1.072, 15.992], [7.673, 6.664, 13.14], [7.611, 5.562, 16.413], [3.408, 10.237, 16.896], [9.885, 7.548, 20.518], [4.402, 5.384, 11.912], [2.354, 0.645, 15.85], [6.781, 1.099, 17.486], [2.352, 6.9, 14.392]]}, "run_times": ["melt and quench of 2 cells with the learned potential PET-MAD, 64 runs (170 atoms): 2,926 to 6,431 s each on 4 vCPUs (AMD EPYC, Intel Xeon).", "r²SCAN relaxation, 128 runs (170 atoms): 110 to 1,240 s each on 16 vCPUs (AMD EPYC, Intel Xeon).", "HSE06 single point, 3 runs (170 atoms): 637 to 2,384 s each on 16 vCPUs (AMD EPYC, Intel Xeon)."]}